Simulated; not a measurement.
{"formula": "CaCoSi3", "space_group": "I4mm", "property": "orbital make-up of the electronic states", "method": {"name": "r²SCAN, with Löwdin's projections of the states", "program": "our DFT code", "known_error": "In our tests on 61 crystals, our DFT code and VASP agreed within 0.05 eV on a centre and 1 point on a share nine times in ten, but another choice of orbitals often changes a share by 10 to 60% of itself, and typically moves a centre by 0.1 eV, or by 0.3 for an early metal's d and 0.7 for a metal's p."}, "notes": ["Our DFT code projects the states on free atoms' orbitals, made orthogonal by Löwdin's method, and our own script averages over energy, so counts and shares are approximate.", "A shell's centre is the mean energy of the middle 80% of its filled states, over all its element's atoms, and its marks are the means around their 10% and 90% points. Its count includes its share of the bonds, so a formally empty shell has one too.", "Energies are from the Fermi level, and states are counted down to −12 eV, or −17 for Si 3p. A shell may have gaps between its marks, so its centre is a mean and needn't be a level. Weight in a distant band can pull a mark far out, and the centre too.", "Densities of states are of both spins, and are converged to about 5%, except beside narrow peaks and in dips. Those at the Fermi level are averaged over about 0.1 eV, so beside a steep edge they take in its tail.", "The rest of the states lies in shells that aren't named, such as most elements' outer s, or in no orbital, as between the atoms. Most metals' empty p shells aren't projected on, so their neighbours' counts and shares take in part of that weight.", "The empty d shell of Ca is projected on for the shares, and not for the counts.", "The d shell of Ca is wide enough to take in part of the neighbours' states, so its weight at the Fermi level can be too high.", "The remaining notes are on the crystal's structure and ground state.", "r²SCAN puts the magnetic metals Cr, Fe and Co too low in energy beside many of their compounds, so one that has been made can seem unstable, most of all where that element is among its competing phases."], "structure": {"cell": {"a": 4.021, "c": 9.707}, "sites": [["Ca", "2a", 0, 0, 0], ["Co", "2a", 0, 0, 0.3498], ["Si", "2a", 0, 0, 0.5797], ["Si", "4b", 0, 0.5, 0.2474]], "relaxed_in": "r²SCAN", "starting_structure": "a calculated one from the Open Quantum Materials Database"}, "values": {"filled_shells": {"Co 3d": {"electrons_per_atom": 8.1, "centre_eV": -1.94, "lower_mark_eV": -3.8, "upper_mark_eV": -0.7}, "Si 3p": {"electrons_per_atom": 3.0, "centre_eV": -3.74, "lower_mark_eV": -8.5, "upper_mark_eV": -0.9}}, "states_at_the_fermi_level_per_eV_per_atom": 0.39, "mean_states_per_eV_per_atom_in_ranges_from_the_fermi_level": {"−1.5 to 0 eV": 0.62, "−0.3 to 0 eV": 0.44, "0 to 0.3 eV": 0.32, "0 to 1.5 eV": 0.26}, "shares_at_the_fermi_level_percent": {"Si 3p": 38, "Co 3d": 31, "Ca 3d": 11, "the rest": 20}, "states_at_the_fermi_level_per_eV_per_atom_of_its_element": {"Ca 3d": 0.21, "Co 3d": 0.61, "Si 3p": 0.25}}, "ground_state": {"method": "r²SCAN", "program": "our DFT code", "energy_above_hull_meV_per_atom": 66, "magnetic_order": "none"}, "notes_on_the_results": {"notes": ["Within 1.5 eV of the Fermi level the density of states, per eV and atom and averaged over about 0.1 eV, is highest (1.03) at the lower end of that range. Within 1.5 eV of the Fermi level it is lowest (0.23) at the upper end of that range."]}, "run_times": {"this_property": ["Our DFT code, r²SCAN single point with density of states, 2 runs (5 atoms, 10×10×10 k-mesh, 18×18×18 k-mesh for the density of states): 24 s each on 4 vCPUs (AMD EPYC).", "Of these, the runs added for the analysis of the shells (methods run: r²SCAN) used 96 vCPU-seconds.", "Of these, the runs added for the analysis of the Fermi level (methods run: r²SCAN) used 96 vCPU-seconds.", "A calculation may also rest on runs that weren't added for it."]}}